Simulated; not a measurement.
{"film": "amorphous In–Ga–Zn oxide (In:Ga:Zn = 5:1:6)", "defect": "an oxygen vacancy", "method": "Plane-wave PAW DFT in VASP 6.6.1, with the potentials In_d, Ga_d_GW, Zn, O and H, at 450 eV, in a periodic amorphous cell of about 72 metal atoms, made self-consistent at the one k-point (¼, ¼, ¼). Each run begins with a rough one in PBEsol, which in a charged cell gives a BRMIX warning, as it starts from neutral atoms. Every run is a single point at a structure that r²SCAN relaxed in our DFT code, in a cell that a learned potential had quenched. A defect's structure is a minimum from a search about one site. It needn't be the lowest there, nor its charge the stable one. The cell has one defect for about 100 O, and a uniform background cancels any charge. Its O are matched to the perfect film's by the least movement, which also names any vacant site, and a distance from the defect is from the nearest of that site and its H. r²SCAN and LAK are meta-GGAs, and HSE06 is a screened hybrid. A quadrupole coupling, as NMR sees it, is C_Q = eQV_zz/h, where V_zz is the largest principal value in size of the electric field gradient at the nucleus, with the atoms at rest and no spin. η is that tensor's asymmetry, from 0 to 1, and near 1 the sign of C_Q means little. Q is 2.85783 for ²H, −25.58 for ¹⁷O, 772 for ¹¹⁵In, 107 for ⁷¹Ga and 122 for ⁶⁷Zn, in mb (Pyykkö, Mol. Phys. 116, 1328, 2018), the last good to 8%. The cores are frozen, so their polarisation is left out. The atoms described are any H, any hydroxyl's O, the nearest metal to any H on metal and, where electrons are trapped, the nearby metal or pair of metals whose spheres gain most s electrons in r²SCAN. Beside an H, those must also match the metals that hold the electrons in our DFT code. If that leaves no O or no metal, the most changed one is added, which is that within 4 Å whose 1s level the defect moves most, up or down. In, Ga and Zn count as bonded to O within 2.65, 2.35 and 2.5 Å, and to H within 2.45, 2.2 and 2.25, and H to O within 1.3.", "film's_making": "The film is modelled by 7 cubic, periodic and stoichiometric cells of 162 atoms, with no surface and no hydrogen of their own. A learned potential cooled each from a melt, at 10 K/ps from 1,900 to 700 K, at no pressure. 1 more of this film's cells was dropped for beginning to crystallise. r²SCAN relaxed the cells to zero pressure, though a cube keeps a shear stress of about 1 GPa, and aged them: it put a vacancy (neutral, and +2) or a proton at each O, or a hydride beside each metal atom, relaxed, undid that and relaxed again, and kept any form that was over 0.04 eV lower with no O–O or metal–metal bond. A wider search can still find lower ones. A sputtered or ALD film isn't made so, and its structure may differ.", "known_errors": "Against PySCF's r²SCAN with all electrons in 11 small molecules, the gradients at In, Ga and Zn were on average 10 to 12% too small with the usual potentials, and 2 to 4% with semicore ones, which free the next s and p shells. With either they were about 4% too small at O, and 3% too large at H. In four cells of amorphous InGaZnO₄, semicore potentials raised In's by 10%, Ga's by 9% and Zn's by 4%. No value here is corrected for that. In five defects' cells with the usual potentials, a cutoff of 600 eV or four k-points moved an element's in r²SCAN by under 1% on average. No larger cell was tried, and no second code has repeated a film.", "lab_check": "Against seven measured couplings of Zn, Ga and O in crystalline oxides and hydroxides, r²SCAN's median miss was 20%, which misses our bar of 15%, LAK's 20% and HSE06's 18%. r²SCAN's were 20 to 26% too small at three Ga, 43% at the one Zn, and up to 17% too large at three O. With semicore potentials, which we tried afterwards, its median miss was 18%. We found none at In or H, or in a film.", "series": "Quadrupole couplings: oxygen vacancies in amorphous In–Ga–Zn oxide (In:Ga:Zn = 5:1:6)", "cell": {"name": "cell 1, site 138", "atoms_with_no_defect": "In30 Ga6 Zn36 O90", "side_Å": 12.66, "film's_density_g/cm³": 6.14}, "charge": "0", "metals_about_the_vacant_site_in_the_perfect_film": "InGaZn", "atoms_within_4_Å_of_the_defect_or_described_below,_by_their_numbers_in_this_cell,_xyz_in_Å": "the vacant site: 0.00 0.00 0.00; Ga 30: 0.04 0.70 -1.35; Zn 37: -1.57 -0.69 0.03; In 14: 1.91 0.37 1.41; O 123: 2.40 -1.20 0.22; O 106: 0.35 0.52 2.72; O 124: 1.92 1.09 -1.74; O 93: -1.55 -2.39 -1.03; O 160: -0.24 2.64 -1.49; O 156: -1.25 0.19 -2.78; O 84: -2.20 -1.51 1.75; Zn 38: -0.94 -0.82 2.97; O 154: 1.70 2.44 1.28; O 105: -3.26 0.18 -0.57; In 21: 3.30 -0.64 -1.61; Zn 53: -1.66 -1.77 -2.85; In 20: 1.59 3.36 -0.61; In 2: -0.18 -3.82 -0.54; O 158: 1.89 -2.01 -2.74; Zn 44: -1.93 3.39 -0.44; Zn 48: -3.08 1.07 -2.26", "about_this_form": ["In r²SCAN this form's highest filled level lies 0.3 to 0.7 eV under the conduction edge. "], "nuclei": [{"nucleus": "¹⁷O of atom 156", "is": "the most changed O within 4 Å", "neighbours_(and_how_many_O_each_metal_has)": "Zn at 1.96 Å (4 O), Ga at 1.99 Å (3 O), Zn at 2.00 Å (4 O), Zn at 2.09 Å (4 O)", "from_the_defect_Å": 3.05, "in_the_perfect_film": "Ga at 1.88 Å (4 O), Zn at 2.00 Å (4 O), Zn at 2.01 Å (4 O), Zn at 2.18 Å (4 O)", "moved_from_there_Å": 0.1, "in_the_perfect_film_in_r²SCAN": {"C_Q_MHz": -3.24, "η": 0.35}, "C_Q_MHz": {"r²SCAN": -2.15, "LAK": -2.1, "HSE06": -2.18}, "η": {"r²SCAN": 0.64, "LAK": 0.64, "HSE06": 0.64}}, {"nucleus": "⁷¹Ga of atom 30", "is": "a metal with a share of the trapped electrons", "neighbours": "O at 1.96, 1.97 and 1.99 Å; nearest metal Zn at 2.54 Å", "from_the_defect_Å": 1.52, "in_the_perfect_film": "O at 1.81, 1.85, 1.88 and 1.90 Å; nearest metal Zn at 3.08 Å", "moved_from_there_Å": 0.35, "s_electrons_gained_in_r²SCAN": 0.14, "in_the_perfect_film_in_r²SCAN": {"C_Q_MHz": 19.8, "η": 0.3}, "C_Q_MHz": {"r²SCAN": -21.9, "LAK": -23.1, "HSE06": -22.9}, "η": {"r²SCAN": 0.89, "LAK": 0.85, "HSE06": 0.87}}, {"nucleus": "⁶⁷Zn of atom 37", "is": "a metal with a share of the trapped electrons", "neighbours": "O at 1.99, 2.00 and 2.01 Å; nearest metal Ga at 2.54 Å", "from_the_defect_Å": 1.72, "in_the_perfect_film": "O at 1.95, 1.96, 1.98 and 2.00 Å; nearest metal Zn at 2.96 Å", "moved_from_there_Å": 0.25, "s_electrons_gained_in_r²SCAN": 0.04, "in_the_perfect_film_in_r²SCAN": {"C_Q_MHz": -7.7, "η": 0.73}, "C_Q_MHz": {"r²SCAN": 8.5, "LAK": 8.7, "HSE06": 8.9}, "η": {"r²SCAN": 0.51, "LAK": 0.66, "HSE06": 0.67}}], "other_atoms_within_4_Å": {"columns": "the atom (and its neighbours), its distance from the defect in Å, C_Q in MHz in the perfect film in r²SCAN, the same here in r²SCAN, LAK and HSE06, and η here in r²SCAN", "rows": ["In 14 (4 O, was 5 O) 2.40 -238 -282 -279 -299 0.59", "O 123 (In3, was In4) 2.69 3.68 5.14 4.74 5.42 0.41", "O 106 (In2Zn) 2.79 4.45 5.28 4.91 5.55 0.36", "O 124 (In2GaZn, was InGaZn) 2.81 3.67 -3.45 -3.26 -3.40 0.83", "O 93 (InZn2) 3.02 -2.35 2.43 -2.26 -2.64 0.99", "O 160 (InGa2Zn) 3.04 2.67 -2.49 -2.43 -2.55 0.89", "O 84 (Zn4) 3.19 -2.80 2.56 -2.43 2.64 0.99", "Zn 38 (3 O) 3.23 50.1 51.3 52.3 52.1 0.31", "O 154 (In4) 3.24 3.53 3.64 3.32 3.84 0.08", "O 105 (InZn3) 3.32 1.40 1.34 1.25 1.38 0.20", "In 21 (6 O) 3.72 -203 204 203 214 0.91", "Zn 53 (4 O) 3.74 16.9 16.8 17.1 16.9 0.37", "In 20 (6 O, was 5 O) 3.76 331 306 304 322 0.75", "In 2 (4 O) 3.86 293 291 286 306 0.73", "O 158 (In2Ga) 3.88 4.66 4.79 4.46 5.05 0.49", "Zn 44 (4 O) 3.93 36.7 34.5 35.1 35.0 0.44", "Zn 48 (4 O) 3.96 -22.9 -19.1 -19.4 -19.7 0.57"]}, "run_times": ["r²SCAN ground state, with core levels and field gradients, in VASP, 2 runs (161 to 162 atoms): 756 to 877 s each on 16 vCPUs (AMD EPYC).", "LAK ground state, with core levels and field gradients, in VASP (161 atoms): 714 s on 16 vCPUs (AMD EPYC).", "HSE06 ground state, with core levels and field gradients, in VASP (161 atoms): 3,076 s on 16 vCPUs (AMD EPYC)."]}